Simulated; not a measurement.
{"title": "Selective deposition: ZnEt₂ [diethylzinc] on a layer of the inhibitor aniline on amorphous HfO₂ with 6.7 OH per nm²", "layer": {"each_molecule_binds_by": "aniline + OH* → C₆H₆N* + H₂O", "molecules_in_the_full_cell": 5, "molecules_per_nm2": 4.2, "note": "The layer is taken as given here, whether or not it would form and last at a process's temperature."}, "notation": "A star marks what is bound to the surface, and an inhibitor's group is written as its formula in square brackets.", "series": [{"series": "Selective deposition: ZnEt₂ [diethylzinc] on a layer of aniline on each surface", "what_changes": "the surface"}, {"series": "Selective deposition: each precursor on a layer of aniline on amorphous HfO₂ with 6.7 OH per nm²", "what_changes": "the precursor"}, {"series": "Selective deposition: ZnEt₂ [diethylzinc] on a layer of each inhibitor on amorphous HfO₂ with 6.7 OH per nm²", "what_changes": "the inhibitor"}], "method": {"slab": "The slab was cut from a glass that the learned potential PET-MAD-S 1.6 quenched from the melt, and that r²SCAN+rVV10 relaxed to zero stress. Its lower part is held, and carries three split water molecules. That potential placed the water, and annealed the slab, and r²SCAN+rVV10 then chose among several forms. Learned potentials proposed the layer's packing. For this record DFT relaxed all but the 49 held atoms of the slab's 160 (Hf₂₈C₃₀H₃₉N₅O₅₈), in a periodic cell of 11.05 by 10.82 Å at 92° (1.19 nm²) that is 32.5 Å high. Those atoms and that height are the full layer's.", "dft": "Plane-wave PAW DFT, with a cutoff of 540 eV (around which the plane waves fade out), the Γ point alone, Gaussian smearing of 0.01 eV and a dipole correction. Each gas is one molecule in a box, at the same cutoff. Structures were converged on r²SCAN+rVV10's own forces, to 0.05 eV/Å, or at worst 0.1, unless a doubt says otherwise, by our optimiser, in which a learned potential only chooses the next point. Each energy is then a single point with a search for lower electronic states, magnetic ones included. The values in HSE06-D3(BJ), optB88-vdW, rev-vdW-DF2 and ωB97M-V are such single points on r²SCAN+rVV10's structures, and not those methods' own minima or saddles.", "search": "The structures were proposed by the potential PET-MAD (PET-MAD-S 1.6, learned from r²SCAN without spin), with D3(BJ) added. For binding, the whole precursor was dropped on the layer from up to 32 starts, and the lowest were briefly annealed with the layer. A reaction's own start counts as bound too, unless the potential's way in to it has a hump that would hinder it. A lower start behind such a hump is noted, or listed as a reaction if it binds by over 1.8 eV. Each search's energies count from the lowest, in DFT, of a few forms of the layer alone, among them any lower one that it had itself made. These reactions were searched, unless a note says otherwise: the sort that is fastest on the clean face and up to two others, at the roomiest places that the layer leaves, and the likeliest of a few sorts of attack on the inhibitor. For each, the precursor was lowered into the layer from up to 32 starts, held with its bonds half made, and annealed. The lowest structures were climbed to saddles, or scanned along those bonds. Where the top was low, the precursor was also drawn back out by stages, to look for a higher point on its way in. DFT then converged the best path's top and its products, but didn't follow the path between them. A saddle has a negative curvature in DFT along the reacting bonds, and may have soft unstable motions besides. Where none was reached, the top is a structure that springs held, without the springs' energy, which can lie above or below the true saddle. Where the way in has a top too, the values are for the one whose free energy at 500 K is estimated to be higher, and each rate takes whichever is higher by its own method and temperature. A second learned potential also annealed some of the best structures, and its structure is used where DFT found that clearly lower. A lower pose or path, or another reaction altogether, may exist.", "states": "All of these are r²SCAN+rVV10's, unless a key names another method. An atom's number is its place in the cell, and a bonded neighbour is any atom within about 1.3 times the sum of the covalent radii, which at a saddle can be a mere contact. Energies count from the surface before the step, with any arriving gas far away. A slab's gap and edges are those of the whole thin slab at its k-points, surface states and underside included, so they aren't the material's own. The dipole is the whole cell's, and is positive where its positive end is on top. The room above a site is the mean distance to the inhibitors' nearest heavy atom from points 1.5, 3 and 4.5 Å above it, each counted up to 6 Å. Positions are those of the precursor and the atoms that hold it, with the vacuum along +z.", "rates": "Rates are by transition-state theory, from each named method's energies on r²SCAN+rVV10's structures, with a value for each temperature. The spread is the range of the methods' logarithms. rev-vdW-DF2 and optB88-vdW are close kin, so their agreement shows little. Gases are ideal, with their translation, rigid rotation, symmetry number and spin. Calculated vibrations are r²SCAN+rVV10's harmonic ones, of the whole molecule and of the surface's light atoms that it engages. A small imaginary one counts as real, and any under 50 cm⁻¹ is raised to that. Estimated vibrations come from a rule of ours, which turns a gas's rigid motions into soft vibrations and is fitted to calculated ones, so their prefactors are only typical ones. On 919 calculated states, most of them outside that fit, it misses the free energy's thermal part by 12% on average (about 13-fold in a rate at 280 °C), and by far more with bulky ligands, so it's shifted to match a like calculated state where there is one. For a bulky precursor that is bonded or reacting on an insulator's layer, that shift instead comes from fits of ours to how tightly its structure is held, made on about 4,000 calculated states. With each face left out in turn, they miss those states' thermal part by 5% on average (about threefold in a rate at 250 °C). They're less sure in the most crowded states, and at a top that is no saddle. Every site is taken to cover 0.2 nm², to match the calculated one, to ignore its neighbours and to trap each molecule that strikes it while it's empty. Desorption follows from that by detailed balance. “At once” marks a constant over kT/h, about 10¹³ s⁻¹, where this theory fails and no spread is given. A reaction's rate is how fast an unreacted site is converted for good, if that were its only reaction. A product can fall back until its by-product leaves, or until a further step uses it up, which is assumed to take a second. Only the time that a site spends unreacted is counted, so a rate can exceed that step's. The rate includes the wait for a molecule, so it can't exceed the collisions, and methods that all reach that limit may still differ on the barrier. Tunnelling, other conformers and a weakly bound molecule's free gliding are left out, so the spread isn't the whole error. These are single steps on an ideal face, and not rates of growth."}, "known_errors": ["This method's transition states missed our check against measurements: r²SCAN+rVV10 put 18 of 19, mostly of small molecules on silicon and metals, lower against the gas than experiments do, and was off by 0.38 eV on average (76% of their mean size, or 3.7 decades in a rate at 250 °C), and rev-vdW-DF2 by 0.30 eV (59%). A second check judged r²SCAN+rVV10's mean errors by pass marks that we fixed beforehand. Its measurements are mostly of small molecules, and its desorptions mostly of weakly bound ones, near 200 K. The 55 free-energy barriers to desorption from metals were 22% off, mostly too high, which passes, but is no better than guessing one value for all (rev-vdW-DF2 was 30% off, mostly too low, and misses). Without Au and Ag r²SCAN+rVV10's error is 32%, which would miss. The 31 on bare oxides and graphite were 18% off, which passes (rev-vdW-DF2 was 29% off, and misses). The 20 prefactors of desorption were 1.5 decades off, mostly too high, which only just passes, but is no better than guessing one value for all. The 16 free-energy barriers to a first reaction on metals were 26% off, mostly too low, which misses (rev-vdW-DF2 was 26% off, mostly too low, and misses). The 14 free-energy barriers to a layer's decomposition on metals were 51% off, mostly too high, which misses, and is no better than guessing one value for all (rev-vdW-DF2 was 50% off, and misses). The worst was four times too high, in a perfect layer that left its fragments no free site, and 3 more layers gave no value. The 10 chances that a precursor reacts at a collision were 4.2 decades off, too high in 8, which misses, and is no better than guessing one value for all (rev-vdW-DF2 was 4.0 decades off, too high in 8, and misses). About half of those references are our estimates from the dose that saturates a face, whereas the calculation is for its best site. The 12 chances that H₂ or CH₄ reacts at a collision with a metal were 1.6 decades off, too high in 12, which passes (rev-vdW-DF2 was 1.0 decades off, too high in 10, and passes). The 43 full layers' densities were 27% off, which misses. On metals the outcome was right for 42 of 43 molecules that react on heating, and 18 of 27 that leave whole, which misses. Another 5 of its slowest cases hadn't ended. No rate was checked for a precursor of Mo, Ru or Hf, on a native oxide, or for any precursor on a layer.", "The layer is one packing in a small periodic cell, on an ideal slab, and a missing molecule repeats in every cell. A real layer has a range of gaps, and boundaries and dirt, and can spread aside to make room. A co-reactant can also change it, as by hydrolysing a silane's remaining ligands. So these numbers don't say whether a real film grows. No barrier in a layer has been checked against a measurement.", "Forty cases on layers were searched again, from another seed and with twice the effort. In r²SCAN+rVV10, 76 bound states moved by 0.06 eV on average (5% of the binding), and three were lower by 0.2 to 0.9 eV. 126 reactions' tops moved by 0.15 eV (13% of their mean distance from the gas's level): 12 were lower by 0.2 to 1.3 eV, and 14 higher by 0.2 to 1.0. So the fastest rate at 250 °C moved over a hundredfold on 17 of 75 faces. Both searches share their potentials and their rules for sites, and can miss the same path.", "Outside the rates, energies are electronic ones, extrapolated to no smearing, with no zero-point, thermal or entropy terms and no spin–orbit coupling. They hold for this slab and coverage, and the slab's size wasn't varied for this case.", "These are calculated steps on ideal slabs, and no forecast of whether or where a film grows, even where the methods agree. A rule that we built on such steps called 22 of 50 published cases of selective deposition rightly (44%), where always saying “no selectivity” gets 25."], "doubts": ["This is one patch of 1.2 nm² of one glass, whose sites differ from each other and from other patches'."], "on_the_full_layer": {"the_layer_alone": {"room_above_the_roomiest_site_Å": 2.8, "gap_eV": {"r²SCAN+rVV10": 2.84, "HSE06-D3(BJ)": 3.63}, "band_edges_from_the_vacuum_eV": {"r²SCAN+rVV10": {"highest_filled": -4.64, "lowest_empty": -1.8}, "HSE06-D3(BJ)": {"highest_filled": -5.01, "lowest_empty": -1.38}}, "dipole_e_Å": 0.19}, "binding": {"value": {"quantity": "adsorption energy of the whole precursor, which is negative where it binds", "eV": {"r²SCAN+rVV10": -0.62, "HSE06-D3(BJ)": -0.62, "optB88-vdW": -0.68, "rev-vdW-DF2": -0.46, "ωB97M-V": -0.68}, "agreement": "The slab's 5 methods with dispersion agree on the sign, and span 0.22 eV, or 35% of r²SCAN+rVV10's value."}, "held_by": "no bond or hydrogen bond, going by distances", "shortest_distances_Å": {"its Zn to an inhibitor's C": 3.04}, "height_of_its_Zn_above_the_undisturbed_layer's_highest_heavy_atom_Å": 0.0, "bader_charge_of_the_bound_molecule_e": -0.03}, "reactions": [{"sort": "exchange of its Et with the face's O–H", "equation": "O–H* + ZnEt₂ → O–ZnEt* + C₂H₆"}, {"sort": "an attack at the inhibitor's own N–H", "equation": "[C₆H₅N]H* + ZnEt₂ → [C₆H₅N]ZnEt* + C₂H₆"}], "not_searched": ["The clean face's reaction ZnEt₂ → ZnEt* + Et* wasn't searched here."], "rates": {"celsius": [150, 250, 350], "gas_pressure_Pa": 10, "log10_collisions_with_a_site_per_second": [4.4, 4.3, 4.3], "the_whole_molecule": {"vibrations": "estimated", "entropy_of_adsorption_J_per_mol_K_at_250_C_and_1_bar": -170, "desorption": {"log10_prefactor_per_second_at_250_C": 17.0, "arrhenius_activation_energy_eV_at_250_C": {"r²SCAN+rVV10": 0.51, "optB88-vdW": 0.57, "HSE06-D3(BJ)": 0.51, "ωB97M-V": 0.56}, "log10_rate_constant_per_second": {"r²SCAN+rVV10": [10.9, 12.1, 12.9], "rev-vdW-DF2": [12.8, "at once", "at once"], "optB88-vdW": [10.2, 11.5, 12.4], "HSE06-D3(BJ)": [10.9, 12.1, 12.9], "ωB97M-V": [10.3, 11.6, 12.4], "spread": [2.6, null, null]}}, "log10_share_of_sites_taken_if_it_did_not_react": {"r²SCAN+rVV10": [-6.5, -7.8, -8.6], "rev-vdW-DF2": [-8.4, -9.3, -9.9], "optB88-vdW": [-5.8, -7.2, -8.1], "HSE06-D3(BJ)": [-6.6, -7.8, -8.6], "ωB97M-V": [-5.9, -7.3, -8.1], "spread": [2.6, 2.1, 1.8]}}, "reactions": [{"equation": "O–H* + ZnEt₂ → O–ZnEt* + C₂H₆"}, {"equation": "[C₆H₅N]H* + ZnEt₂ → [C₆H₅N]ZnEt* + C₂H₆, where the inhibitor's group is in square brackets", "vibrations": "estimated", "over_its_transition_state_from_the_bound_molecule": {"log10_prefactor_per_second_at_250_C": 11.7, "log10_rate_constant_per_second": {"r²SCAN+rVV10": [-6.8, -3.2, -0.8], "rev-vdW-DF2": [-7.2, -3.6, -1.1], "optB88-vdW": [-7.9, -4.2, -1.6], "HSE06-D3(BJ)": [-8.8, -4.9, -2.2], "ωB97M-V": [-9.5, -5.5, -2.7], "spread": [2.7, 2.3, 1.9]}}, "log10_rate_per_site_per_second_if_it_were_the_only_reaction": {"r²SCAN+rVV10": [-13.3, -11.0, -9.4], "rev-vdW-DF2": [-15.6, -12.9, -11.0], "optB88-vdW": [-13.7, -11.4, -9.7], "HSE06-D3(BJ)": [-15.4, -12.7, -10.8], "ωB97M-V": [-15.4, -12.7, -10.8], "spread": [2.3, 1.9, 1.6]}}]}}, "on_the_layer_with_one_molecule_missing": {"the_layer_alone": {"room_above_the_roomiest_site_Å": 2.9, "gap_eV": {"r²SCAN+rVV10": 3.26, "HSE06-D3(BJ)": 4.05}, "band_edges_from_the_vacuum_eV": {"r²SCAN+rVV10": {"highest_filled": -4.84, "lowest_empty": -1.58}, "HSE06-D3(BJ)": {"highest_filled": -5.21, "lowest_empty": -1.16}}, "dipole_e_Å": 0.34}, "binding": {"value": {"quantity": "adsorption energy of the whole precursor, which is negative where it binds", "eV": {"r²SCAN+rVV10": -0.8, "HSE06-D3(BJ)": -0.8, "optB88-vdW": -0.82, "rev-vdW-DF2": -0.56, "ωB97M-V": -0.89}, "agreement": "The slab's 5 methods with dispersion agree on the sign, and span 0.33 eV, or 41% of r²SCAN+rVV10's value."}, "held_by": "no bond or hydrogen bond, going by distances", "shortest_distances_Å": {"its Zn to an inhibitor's C": 2.96}, "height_of_its_Zn_above_the_undisturbed_layer's_highest_heavy_atom_Å": -1.2, "bader_charge_of_the_bound_molecule_e": -0.02}, "reactions": [{"sort": "exchange of its Et with the face's O–H", "equation": "O–H* + ZnEt₂ → O–ZnEt* + C₂H₆", "outcome": "DFT converged a saddle, which in the learned potential leads from the whole precursor to the products. On the way in between the inhibitors, the potential found no hump that lay above both its own top of the reaction and a level 1.1 eV under the gas.", "values": [{"quantity": "energy of the saddle, from the layer and the gas apart", "eV": {"r²SCAN+rVV10": -0.24, "HSE06-D3(BJ)": -0.16, "optB88-vdW": -0.13, "rev-vdW-DF2": 0.13, "ωB97M-V": -0.19}, "agreement": "The slab's 5 methods with dispersion disagree on the sign, and span 0.37 eV, or 154% of r²SCAN+rVV10's value."}, {"quantity": "barrier, from the bound precursor to the saddle", "eV": {"r²SCAN+rVV10": 0.56, "HSE06-D3(BJ)": 0.64, "optB88-vdW": 0.69, "rev-vdW-DF2": 0.69, "ωB97M-V": 0.7}, "agreement": "The slab's 5 methods with dispersion span 0.14 eV, or 25% of r²SCAN+rVV10's value."}, {"quantity": "that top less the same reaction's on the clean face, each from its own reactants apart, in its own cell and at its own best site, which needn't be the same one", "eV": {"r²SCAN+rVV10": 0.21, "HSE06-D3(BJ)": 0.29, "optB88-vdW": 0.18, "rev-vdW-DF2": 0.31, "ωB97M-V": 0.08}, "agreement": "The slab's 5 methods with dispersion agree on the sign, and span 0.23 eV, or 110% of r²SCAN+rVV10's value."}, {"quantity": "reaction energy with all the products on the surface, from the layer and the gas apart", "eV": {"r²SCAN+rVV10": -1.8, "HSE06-D3(BJ)": -1.72, "optB88-vdW": -1.72, "rev-vdW-DF2": -1.41, "ωB97M-V": -1.88}, "agreement": "The slab's 5 methods with dispersion agree on the sign, and span 0.47 eV, or 26% of r²SCAN+rVV10's value."}, {"quantity": "reaction energy with its last product in the gas, from the layer and the gas apart", "eV": {"r²SCAN+rVV10": -1.73, "HSE06-D3(BJ)": -1.72, "optB88-vdW": -1.63, "rev-vdW-DF2": -1.45, "ωB97M-V": -1.71}, "agreement": "The slab's 5 methods with dispersion agree on the sign, and span 0.28 eV, or 16% of r²SCAN+rVV10's value."}], "states": [{"state": "the reaction's top", "energy_eV": -0.24, "lengths_Å": {"H95–C152": 1.46, "Zn150–O94": 2.89, "O94–H95": 1.2, "Zn150–C152": 2.13, "Zn150–O77": 2.09}, "height_of_its_Zn_above_the_undisturbed_layer's_highest_heavy_atom_Å": -3.8, "bonded_neighbours_Å": {"O77": "Hf62 2.04, Hf78 2.23, Hf82 2.29, Zn150 2.09", "O94": "H95 1.20, Hf78 2.07, Hf55 2.09", "H95": "O94 1.20", "Zn150": "C159 1.95, C152 2.13, O77 2.09", "C152": "H157 1.10, H156 1.10, C151 1.53, Zn150 2.13"}, "bader_charges_e": {"O77": -1.37, "O94": -1.31, "H95": 0.46, "Zn150": 0.94, "C152": -0.4}, "gap_eV": {"r²SCAN+rVV10": 3.22, "HSE06-D3(BJ)": 4.01}, "dipole_e_Å": 0.24}, {"state": "the products on the surface", "energy_eV": -1.8, "lengths_Å": {"H95–C152": 1.09, "Zn150–O94": 1.92, "O94–H95": 2.97, "Zn150–C152": 3.2, "Zn150–O77": 2.12}, "height_of_its_Zn_above_the_undisturbed_layer's_highest_heavy_atom_Å": -4.0, "bonded_neighbours_Å": {"O77": "Hf62 2.01, Hf82 2.20, Hf78 2.21, Zn150 2.12", "O94": "Zn150 1.92, Hf55 2.09, Hf78 2.10", "H95": "C152 1.09", "Zn150": "O94 1.92, O77 2.12, C159 1.94", "C152": "H95 1.09, H157 1.09, H156 1.10, C151 1.52"}, "bader_charges_e": {"O77": -1.37, "O94": -1.32, "H95": 0.01, "Zn150": 1.01, "C152": 0.04}, "gap_eV": {"r²SCAN+rVV10": 3.06, "HSE06-D3(BJ)": 3.86}, "dipole_e_Å": 0.21}, {"state": "the surface without what leaves", "energy_eV": -1.73, "lengths_Å": {"Zn150–O94": 1.92, "Zn150–O77": 2.1}, "height_of_its_Zn_above_the_undisturbed_layer's_highest_heavy_atom_Å": -3.9, "bonded_neighbours_Å": {"O77": "Hf62 2.02, Hf82 2.23, Hf78 2.24, Zn150 2.10", "O94": "Zn150 1.92, Hf55 2.08, Hf78 2.08", "Zn150": "O94 1.92, O77 2.10, C159 1.93"}, "bader_charges_e": {"O77": -1.38, "O94": -1.32, "Zn150": 1.01}, "gap_eV": {"r²SCAN+rVV10": 3.11, "HSE06-D3(BJ)": 3.9}, "dipole_e_Å": 0.19}], "positions_Å": {"the reaction's top": "Hf55 4.12 4.89 16.95; Hf62 -0.81 5.13 14.58; O77 0.69 5.02 15.96; Hf78 1.90 3.33 15.14; Hf82 1.90 6.87 15.34; O94 2.59 3.47 17.09; H95 1.77 3.64 17.94; Zn150 0.54 5.27 18.03; C151 2.12 3.18 20.08; C152 0.95 3.50 19.14; H153 1.77 2.72 21.00; H154 2.80 2.46 19.61; H155 2.69 4.07 20.34; H156 0.19 4.01 19.74; H157 0.47 2.57 18.81; C158 -0.80 6.85 20.12; C159 -0.36 6.88 18.66; H160 0.03 6.66 20.81; H161 -1.26 7.80 20.42; H162 -1.55 6.07 20.29; H163 -1.24 6.99 18.02; H164 0.26 7.76 18.46"}}, {"sort": "an attack at the N that anchors the inhibitor, with a ligand going to the face's Hf", "equation": "[C₆H₆N]* + ZnEt₂ → Et* + [C₆H₆N]ZnEt", "outcome": "Its products lie above any top that was found, so it rises to them.", "doubts": ["Some of these results are doubtful; see the notes after them."], "values": [{"quantity": "reaction energy with all the products on the surface, from the layer and the gas apart", "eV": {"r²SCAN+rVV10": 0.21, "HSE06-D3(BJ)": 0.34, "optB88-vdW": 0.23, "rev-vdW-DF2": 0.49, "ωB97M-V": 0.06}, "agreement": "The slab's 5 methods with dispersion agree on the sign, and span 0.43 eV, or 205% of r²SCAN+rVV10's value."}, {"quantity": "reaction energy with its last product in the gas, from the layer and the gas apart", "eV": {"r²SCAN+rVV10": 1.07, "HSE06-D3(BJ)": 1.15, "optB88-vdW": 1.16, "rev-vdW-DF2": 1.08, "ωB97M-V": 1.07}, "agreement": "The slab's 5 methods with dispersion agree on the sign, and span 0.09 eV, or 8% of r²SCAN+rVV10's value."}], "states": [{"state": "the products on the surface", "energy_eV": 0.21, "lengths_Å": {"Zn150–N124": 1.97, "C152–Hf55": 2.35, "Zn150–C152": 2.66, "N124–Hf55": 2.33}, "height_of_its_Zn_above_the_undisturbed_layer's_highest_heavy_atom_Å": -1.5, "other_changes_among_the_surface's_own_bonds": "Hf73–O94 formed", "bonded_neighbours_Å": {"Hf55": "O80 2.04, O92 2.18, O70 2.21, O94 2.24, N124 2.33, N137 2.41, C152 2.35", "N124": "H131 1.02, C125 1.43, Zn150 1.97, Hf55 2.33", "Zn150": "C159 1.93, C125 2.40, N124 1.97", "C152": "H157 1.10, H156 1.11, C151 1.54, Hf55 2.35"}, "bader_charges_e": {"Hf55": 2.63, "N124": -1.28, "Zn150": 0.96, "C152": -0.43}, "gap_eV": {"r²SCAN+rVV10": 2.84, "HSE06-D3(BJ)": 3.56}, "dipole_e_Å": 0.58}, {"state": "the surface without what leaves", "energy_eV": 1.07, "lengths_Å": {"C152–Hf55": 2.27}, "bonded_neighbours_Å": {"Hf55": "O70 2.03, O80 2.08, O94 2.14, O92 2.19, C152 2.27, N137 2.32", "C152": "H156 1.10, H157 1.10, C151 1.54, Hf55 2.27"}, "bader_charges_e": {"Hf55": 2.61, "C152": -0.43}, "gap_eV": {"r²SCAN+rVV10": 3.27, "HSE06-D3(BJ)": 4.04}, "dipole_e_Å": 0.37}], "notes_on_the_results": {"doubts": ["The surface without what leaves was built afresh from the undisturbed layer, which gave a lower form than the search's own. No path to that form was searched."]}}], "not_searched": ["The clean face's reaction ZnEt₂ → ZnEt* + Et* wasn't searched here."], "rates": {"celsius": [150, 250, 350], "gas_pressure_Pa": 10, "log10_collisions_with_a_site_per_second": [4.4, 4.3, 4.3], "the_whole_molecule": {"vibrations": "estimated", "entropy_of_adsorption_J_per_mol_K_at_250_C_and_1_bar": -170, "desorption": {"log10_prefactor_per_second_at_250_C": 17.0, "arrhenius_activation_energy_eV_at_250_C": {"r²SCAN+rVV10": 0.69, "rev-vdW-DF2": 0.45, "optB88-vdW": 0.71, "HSE06-D3(BJ)": 0.69, "ωB97M-V": 0.78}, "log10_rate_constant_per_second": {"r²SCAN+rVV10": [8.8, 10.4, 11.4], "rev-vdW-DF2": [11.6, 12.7, "at once"], "optB88-vdW": [8.6, 10.2, 11.3], "HSE06-D3(BJ)": [8.8, 10.4, 11.4], "ωB97M-V": [7.7, 9.5, 10.7], "spread": [3.9, 3.2, null]}}, "log10_share_of_sites_taken_if_it_did_not_react": {"r²SCAN+rVV10": [-4.4, -6.1, -7.2], "rev-vdW-DF2": [-7.3, -8.3, -9.1], "optB88-vdW": [-4.2, -5.9, -7.0], "HSE06-D3(BJ)": [-4.4, -6.1, -7.1], "ωB97M-V": [-3.3, -5.2, -6.4], "spread": [4.0, 3.1, 2.7]}}, "reactions": [{"equation": "O–H* + ZnEt₂ → O–ZnEt* + C₂H₆", "vibrations": "calculated and estimated", "over_its_transition_state_from_the_bound_molecule": {"log10_prefactor_per_second_at_250_C": 11.7, "arrhenius_activation_energy_eV_at_250_C": {"r²SCAN+rVV10": 0.45, "rev-vdW-DF2": 0.58, "optB88-vdW": 0.58, "HSE06-D3(BJ)": 0.53, "ωB97M-V": 0.59}, "log10_rate_constant_per_second": {"r²SCAN+rVV10": [6.4, 7.4, 8.1], "rev-vdW-DF2": [4.8, 6.1, 7.0], "optB88-vdW": [4.8, 6.1, 7.0], "HSE06-D3(BJ)": [5.4, 6.6, 7.5], "ωB97M-V": [4.7, 6.0, 7.0], "spread": [1.7, 1.4, 1.1]}}, "log10_reverse_rate_constant_per_second": {"r²SCAN+rVV10": [-3.9, -0.6, 1.6], "rev-vdW-DF2": [-3.5, -0.3, 1.9], "optB88-vdW": [-4.2, -0.9, 1.4], "HSE06-D3(BJ)": [-3.9, -0.6, 1.6], "ωB97M-V": [-5.3, -1.8, 0.6], "spread": [1.8, 1.5, 1.3]}, "desorption_of_its_by_product": "at once", "log10_chance_that_a_colliding_molecule_reacts_before_it_leaves": {"r²SCAN+rVV10": [-2.4, -3.0, -3.4], "rev-vdW-DF2": [-6.8, -6.5, -6.3], "optB88-vdW": [-3.7, -4.1, -4.2], "HSE06-D3(BJ)": [-3.4, -3.7, -4.0], "ωB97M-V": [-3.0, -3.5, -3.7], "spread": [4.4, 3.5, 2.9]}, "log10_rate_per_site_per_second_if_it_were_the_only_reaction": {"r²SCAN+rVV10": [1.9, 1.3, 0.9], "rev-vdW-DF2": [-2.4, -2.2, -2.0], "optB88-vdW": [0.6, 0.3, 0.1], "HSE06-D3(BJ)": [1.0, 0.6, 0.3], "ωB97M-V": [1.4, 0.9, 0.5], "spread": [4.3, 3.5, 2.9]}}, {"equation": "[C₆H₆N]* + ZnEt₂ → Et* + [C₆H₆N]ZnEt, where the inhibitor's group is in square brackets", "note": "Its energy rises all the way to its products, with no transition state.", "vibrations": "estimated", "log10_rate_per_site_per_second_if_it_were_the_only_reaction": {"r²SCAN+rVV10": [-8.4, -6.0, -4.5], "rev-vdW-DF2": [-8.8, -7.1, -6.0], "optB88-vdW": [-9.5, -6.9, -5.2], "HSE06-D3(BJ)": [-9.3, -6.8, -5.2], "ωB97M-V": [-8.4, -6.0, -4.4], "spread": [1.1, 1.1, 1.6]}}]}}, "run_times": ["annealing of the layer with the learned potential PET-MAD and D3(BJ), 2 runs (149 to 160 atoms): 426 to 686 s each on 16 vCPUs (AMD EPYC, Intel Xeon).", "search for the precursor's poses on the layer with the learned potential PET-MAD and D3(BJ), 2 runs (164 to 175 atoms): 922 to 979 s each on 16 vCPUs (Intel Xeon).", "search for the precursor's reaction in the layer with the learned potential PET-MAD and D3(BJ), 4 runs (164 to 175 atoms): 2,102 to 3,539 s each on 16 vCPUs (Intel Xeon).", "r²SCAN+rVV10 relaxation of a molecule in the DFT code, with the learned potential PET-MAD choosing the steps, 3 runs (8 to 21 atoms): 22 to 220 s each on 8 vCPUs (AMD EPYC, Intel Xeon).", "r²SCAN+rVV10 single point of a molecule in the DFT code, with a search for lower electronic states, 3 runs (8 to 21 atoms): 32 to 359 s each on 8 vCPUs (AMD EPYC, Intel Xeon).", "r²SCAN+rVV10 relaxation, with the learned potential PET-MAD choosing the steps, 20 runs (143 to 175 atoms): 47 to 644 s each on 16 vCPUs (AMD EPYC, Intel Xeon).", "anneals by molecular dynamics, and relaxations with a learned potential, and not DFT, 6 runs (164 to 175 atoms): 80 to 126 s each on one shared H100.", "r²SCAN+rVV10 single point, with a search for lower electronic states, 17 runs (143 to 175 atoms): 187 to 918 s each on 16 vCPUs (AMD EPYC, Intel Xeon).", "r²SCAN+rVV10 search for a saddle in the DFT code, with the learned potential PET-MAD choosing the steps, 5 runs (164 to 175 atoms): 242 to 644 s each on 16 vCPUs (Intel Xeon).", "rev-vdW-DF2 single point, with a search for lower electronic states, 3 runs (143 to 160 atoms): 54 to 118 s each on 16 vCPUs (AMD EPYC).", "optB88-vdW single point, with a search for lower electronic states, 3 runs (143 to 160 atoms): 77 to 117 s each on 16 vCPUs (AMD EPYC).", "HSE06-D3(BJ) single point, with a search for lower electronic states, 2 runs (149 to 160 atoms): 21 s each on one H200.", "ωB97M-V single point, with a search for lower electronic states, 2 runs (149 to 160 atoms): 46 to 48 s each on one H200.", "rev-vdW-DF2 single point of a molecule in the DFT code, with a search for lower electronic states, 3 runs (8 to 21 atoms): 23 to 174 s each on 8 vCPUs (AMD EPYC, Intel Xeon).", "optB88-vdW single point of a molecule in the DFT code, with a search for lower electronic states, 3 runs (8 to 21 atoms): 23 to 171 s each on 8 vCPUs (AMD EPYC, Intel Xeon).", "HSE06-D3(BJ) single point of a molecule in the DFT code, with a search for lower electronic states, 2 runs (8 to 15 atoms): 26 to 33 s each on 8 vCPUs (AMD EPYC).", "ωB97M-V single point of a molecule in the DFT code, with a search for lower electronic states, 2 runs (8 to 15 atoms): 82 s each on 8 vCPUs (AMD EPYC, Intel Xeon).", "rev-vdW-DF2 single points on 7 structures in the DFT code, with a search for lower electronic states, 2 runs (164 to 175 atoms): 406 to 1,395 s each on 16 vCPUs (AMD EPYC, Intel Xeon).", "optB88-vdW single points on 7 structures in the DFT code, with a search for lower electronic states, 2 runs (164 to 175 atoms): 1,326 to 1,379 s each on 16 vCPUs (Intel Xeon).", "HSE06-D3(BJ) single points on 7 structures in the DFT code, with a search for lower electronic states, 2 runs (164 to 175 atoms): 8,114 to 10,446 s each on 16 vCPUs (Intel Xeon).", "ωB97M-V single points on 7 structures in the DFT code, with a search for lower electronic states, 2 runs (164 to 175 atoms): 11,627 to 18,205 s each on 16 vCPUs (AMD EPYC, Intel Xeon).", "r²SCAN+rVV10 force constants by finite differences in the DFT code, 6 runs (149 to 175 atoms): 379 to 2,798 s each on 16 vCPUs (AMD EPYC, Intel Xeon).", "r²SCAN+rVV10 force constants by finite differences in the DFT code (15 atoms): 476 s on 8 vCPUs (AMD EPYC).", "r²SCAN+rVV10 held relaxation, with the learned potential PET-MAD choosing the steps, 2 runs (164 atoms): 48 to 60 s each on 16 vCPUs (AMD EPYC).", "HSE06-D3(BJ) single point of a molecule in the DFT code, with a search for lower electronic states (21 atoms): 95 s on 16 vCPUs (Intel Xeon).", "ωB97M-V single point of a molecule in the DFT code, with a search for lower electronic states (21 atoms): 364 s on 16 vCPUs (Intel Xeon).", "HSE06-D3(BJ) single point, with a search for lower electronic states (143 atoms): 517 s on 16 vCPUs (AMD EPYC).", "ωB97M-V single point, with a search for lower electronic states (143 atoms): 1,300 s on 16 vCPUs (AMD EPYC)."]}